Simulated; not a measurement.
{"formula": "SrRuIrGe2", "space_group": "I-4m2", "property": "Mössbauer parameters", "of": {"nucleus": "193Ir"}, "method": {"name": "r²SCAN", "program": "dft", "known_error": "These runs use's own PAW data, which differ from the ground state's."}, "notes": ["Spin–orbit coupling is left out, which can move the gradients at and beside Ir. In our tests it moved some heavy elements' by next to nothing, and Bi's in Bi₂Se₃ by over half."], "structure": {"cell": {"a": 4.26, "c": 10.531}, "sites": [["Sr", "2a", 0, 0, 0], ["Ru", "2c", 0, 0.5, 0.25], ["Ir", "2d", 0, 0.5, 0.75], ["Ge", "4e", 0, 0, 0.3635]], "relaxed_in": "r²SCAN", "starting_structure": "a calculated one from the Alexandria database"}, "values": {"sites": {"Ir": {"isomer_shift_mm_per_s": -0.53, "quadrupole_splitting_mm_per_s": 2.25, "Vzz_1e21_V_per_m2": 14.6, "asymmetry": 0, "Vzz_axis": "along c"}}}, "ground_state": {"method": "r²SCAN", "program": "dft", "energy_above_hull_meV_per_atom": 0, "magnetic_order": "none"}, "notes_on_the_results": {"notes": ["The parameters are for atoms at rest. Velocities are for the γ ray of 73 keV. The splitting has the sign of eQVzz, for the ground level's tabulated quadrupole moment Q of +751 mb (Stone, IAEA, INDC(NDS)-0833, 2021).", "By Löwdin's projections in the DFT code, Ir's d orbitals hold 8.11 electrons, and dxy + dx²−y² − (dxz + dyz)/2 − dz² is −0.19, with z along the axis of Vzz. These counts move charge from anions to cations, so they compare only between sites with like neighbours, and to about 0.03 electron. A positive imbalance makes Vzz more positive, but uneven p orbitals, which aren't counted, often outweigh it.", "The isomer shift is against Ir metal, from the density at the nucleus by a straight line that is fitted to the measured shifts of 7 sites. So few sites make the known error itself unsure, and five of them are complex ions, which we calculated in salts of our own choice."]}, "run_times": {"this_property": ["r²SCAN single point with electric field gradients (5 atoms, 4,000 k-points): 43 s on 4 vCPUs (Intel Xeon).", "r²SCAN single point with electric field gradients on a coarser k-mesh as a check (5 atoms, 1,944 k-points): 36 s on 4 vCPUs (Intel Xeon).", "r²SCAN single point (5 atoms, 864 k-points): 21 s on 4 vCPUs (AMD EPYC).", "Together these used 6.7 vCPU-minutes."]}}